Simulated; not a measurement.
{"formula": "TiRe", "space_group": "Pm-3m", "property": "dilute substitutional solute", "of": {"solute": "Mn"}, "method": {"name": "r²SCAN supercell, relaxed in a fixed cell and corrected for its strain", "program": "dft", "known_error": "In pure non-magnetic metals, plain r²SCAN missed 22 measured heats of solution by 0.13 eV on average and up to 0.5, 32 changes of volume by 0.6 Å³ and up to 3.8, with transition metals' the worst, and 18 bindings with a vacancy by 0.07 eV and up to 0.2, and all three heats at saturation were 0.3 to 0.7 eV too high; no compound was checked."}, "notes": ["One atom of Mn took the place of one of Re or Ti in a supercell of 54 atoms that repeats every 9.3 Å, and the atoms were relaxed in the fixed cell. Each of two unlike sites was calculated.", "The values leave out spin–orbit coupling.", "The remaining notes are on the crystal's structure and ground state.", "A real form can lie above another if it is made at high pressure or temperature. DFT can also misrank two forms, as r²SCAN puts rutile above anatase, and hcp Co above bcc."], "values": {"replaces": "Re", "heat_of_solution_from_its_element_eV": -0.2, "chemical_potential_of_the_replaced_atom_for_that_heat_from_its_element_eV": -0.52, "heat_of_solution_at_saturation_eV": -0.2, "change_of_volume_Å3_per_solute_atom": 1.0, "solute_moment_μB": 3.3}, "structure": {"cell": {"a": 3.104}, "sites": [["Ti", "1a", 0, 0, 0], ["Re", "1b", 0.5, 0.5, 0.5]], "relaxed_in": "r²SCAN", "starting_structure": "a measured one from the Crystallography Open Database"}, "ground_state": {"method": "r²SCAN", "program": "dft", "energy_above_hull_meV_per_atom": 49, "magnetic_order": "none"}, "notes_on_the_results": {"notes": ["Its heat of solution on Re is −0.20 eV, counted from antiferromagnetic δ-Mn (space group Im-3m, lower in r²SCAN than its usual form), so dissolving it gives off heat. That is for the growth of the host that favours the solute most, with a chemical potential, counted from the element at 0 K, of −0.52 eV for Re, in equilibrium with solid Ti₃Re₄ (structure by analogy) and solid Ti₅Re₄ (structure by analogy). The heat would be 0.52 eV on Ti, in the growth that favours each. None of the compounds of Mn that were calculated would form first in that growth, so the heat at saturation is the same. With little or no cost even then, it may dissolve far beyond the dilute limit, or form a compound that isn't listed.", "With the Mn on Re, relaxing moves the nearest atoms: 8 Ti by 0.04 Å outwards; 6 Re by 0.03 Å inwards. The Mn stays on the site, and as nearest neighbours has 8 Ti at 2.72 Å and 6 Re at 3.07 Å. By the cell's stress and the host's bulk modulus, each atom of Mn would swell the crystal by 1.0 Å³, or 7% of a mean atom's volume. The Mn has a moment of 3.34 μB. A real solute's may fluctuate or be screened, which this calculation can't show, and its size and heat depend on it. The cell has a net moment of 2.59 μB, along the solute's.", "On Ti the Mn would change the volume by −3.9 Å³, has a moment of 2.09 μB, and has 8 Re at 2.64 Å and 6 Ti at 3.10 Å.", "No site between the atoms was calculated. Each cell was relaxed again after the Mn had been pushed 0.3 Å off its place, so that no symmetry could hold it. That gained no more than 0.02 eV. A lower form may still have been missed. Zero-point motion and the entropy of vibrations are left out.", "The remaining notes are on the crystal's structure and ground state.", "The crystal lies 49 meV per atom above another structure of this formula, one built by analogy with a form of TiMo, in space group Imma."]}, "run_times": {"this_property": ["Choice of a supercell: 2 s on 16 vCPUs (AMD EPYC).", "r²SCAN single point, 3 runs (2 atoms, 6,912 k-points): 4 to 6 s each on 4 vCPUs, summing to 16 s.", "r²SCAN single point, 4 runs (54 atoms, spin-polarised): from 34 s (3×3×3 k-mesh) to 2.3 min (256 k-points) on 16 vCPUs (Intel Xeon), summing to 5.3 min.", "r²SCAN relaxation in a fixed cell, 8 runs (54 atoms, 3×3×3 k-mesh): from 15 s (3 steps) to 5.5 min (spin-polarised, 5 steps) on 16 vCPUs (Intel Xeon), summing to 13 min.", "Together these used 5.0 vCPU-hours.", "Its runs, timed or not, include those on the perfect crystal, but not any shared ones behind its elements' energies and its competing phases."]}}